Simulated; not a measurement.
{"formula": "MgSiP2", "space_group": "I-42d", "property": "point defect", "of": {"defect": "Si on P's site"}, "method": {"name": "HSE06 supercell at one k-point, with the atoms held where r²SCAN left them after a search in PBEsol, and corrected for its size", "program": "VASP 6.6.1, with our DFT code for the band gap and the permittivities, and pydefect 0.10.1 for the correction", "known_error": "This sort of defect wasn't checked systematically, but donors' levels deeper than 0.1 eV were 0.3 eV from measured ones on average, and anion vacancies' 0.5 eV."}, "notes": ["Charges from +3 to −1 were calculated, in a supercell of 48 atoms whose images lie 10.4 Å apart. There, at one mean-value k-point, away from Γ, VASP relaxed 15 defect structures with PBEsol, and then, with r²SCAN, the best at each charge that the defect held. A relaxation stops, often at its first step in the second functional, once it is predicted to gain under 4 meV more in the first or 8 meV in the second, and that gain is counted. One that runs out of steps may have up to 50 meV left. The size correction (after Kumagai and Oba) uses a static permittivity of 10.0 to 10.4 by axis.", "Only the nearest neighbours are listed, so longer bonds may be left out.", "The remaining notes are on the crystal's structure and ground state.", "The gap in r²SCAN is typically 20 to 30% too narrow, by our tests."], "structure": {"cell": {"a": 5.722, "c": 10.192}, "sites": [["Mg", "4a", 0, 0, 0], ["Si", "4b", 0, 0, 0.5], ["P", "8d", 0.2927, 0.25, 0.125]], "relaxed_in": "r²SCAN", "starting_structure": "a calculated one from the Open Quantum Materials Database"}, "values": {"host_band_gap_eV": 2.0, "stable_charges": [1, 0, -1], "transition_levels": [{"charges": "+1/0", "above_valence_band_eV": 0.62, "below_conduction_band_eV": 1.38}, {"charges": "0/-1", "above_valence_band_eV": 1.22, "below_conduction_band_eV": 0.78}]}, "ground_state": {"method": "r²SCAN", "program": "our DFT code", "energy_above_hull_meV_per_atom": 0, "magnetic_order": "none"}, "notes_on_the_results": {"notes": ["VASP then ran HSE06 on four of the defect's structures and on the perfect cell, with the atoms held. Those are the states that were stable in r²SCAN or might become so, and the hybrid hasn't tested any other charge. The valence-band top is the perfect cell's highest level, moved by r²SCAN's step from its k-point to the true top, and the gap of 2.0 eV is HSE06's by our DFT code.", "As the Fermi level rises through the gap, the defect's charge goes from +1 to 0, then −1. (+1/0) lies 0.62 eV above the valence-band top and 1.38 eV below the conduction-band bottom. (0/−1) lies 1.22 eV above the valence-band top and 0.78 eV below the conduction-band bottom.", "Counting from the valence-band top, the study from r²SCAN's energies, in the same gap, has (+1/0) at 0.51 eV; (0/−1) at 1.24 eV.", "At a charge of −1, it has 2 Si at 2.28 Å and 2 Mg at 2.55 Å, where P had 2 Si at 2.25 Å and 2 Mg at 2.54 Å. At a charge of 0, with one unpaired electron and 55% of the atoms' spin on one Si, it has 2 Si at 2.31 Å and 2 Mg at 2.65 Å, where P had 2 Si at 2.25 Å and 2 Mg at 2.54 Å. At a charge of +1, it has 2 Si at 2.29 to 2.38 Å, 1 P at 2.47 Å and 1 Mg at 2.63 Å, where P had 2 Si at 2.25 Å and 2 Mg at 2.54 Å, and lies 0.8 Å off the site."]}, "run_times": {"this_property": ["Our DFT code, r²SCAN single point (8 atoms, 75 k-points): 5 s on 4 vCPUs (AMD EPYC).", "Our DFT code, HSE06 single point with band energies (8 atoms, 75 k-points, bands at 4 k-points): 31 s on 16 vCPUs (AMD EPYC).", "Our DFT code, r²SCAN single point with band energies (8 atoms, 5×5×5 k-mesh, bands at 4 k-points): 7 s on 4 vCPUs (AMD EPYC).", "Our DFT code, r²SCAN DFPT Γ-point phonons, permittivity and Born charges with their ground state (8 atoms, 5×5×5 k-mesh, 5×5×5 k-mesh for the density and further k-points of its own for the field's response): 1.8 min on 4 vCPUs (Intel Xeon).", "pydefect, finite-size charge corrections, 19 runs: 2 to 3 s each on 4 vCPUs, summing to 39 s.", "Its runs, timed or not, include those on the perfect crystal, and the semilocal search for the defect's structures."]}}